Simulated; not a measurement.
{"formula": "AgIn3Sb2Te2", "space_group": "P-4m2", "property": "spin–orbit splittings at the band edges", "method": {"name": "r²SCAN with spin–orbit coupling", "program": "dft", "known_error": "In our tests on 11 semiconductors with no atom heavier than tellurium, r²SCAN's split-off energies were typically 5% under the measured ones (in Carrier and Wei, arXiv:cond-mat/0403409), while its gaps are usually too narrow, and its spin splittings have had only one test against measurement (Sakano et al., arXiv:1205.3005)."}, "notes": ["The bands, and so the gap, were made self-consistent with spin–orbit coupling, with no atom moved.", "The remaining notes are on the crystal's structure and ground state.", "r²SCAN+rVV10 puts Cu's and Ag's filled d levels too high, so such a compound's gap is typically 0.6 to 1.1 eV too narrow, and can close."], "structure": {"cell": {"a": 4.579, "c": 13.01}, "sites": [["Ag", "1a", 0, 0, 0], ["In", "1d", 0, 0, 0.5], ["In", "2f", 0.5, 0.5, 0.2485], ["Sb", "2g", 0, 0.5, 0.374], ["Te", "2g", 0, 0.5, 0.8799]], "relaxed_in": "r²SCAN+rVV10", "starting_structure": "a calculated one, made by putting other elements into a structure from the Materials Project or the Crystallography Open Database and relaxing it with the learned potential PET-OMat"}, "values": {"r²SCAN_gap_without_the_coupling_eV": 0.12, "r²SCAN_gap_with_the_coupling_eV": 0.0}, "ground_state": {"method": "r²SCAN+rVV10", "program": "dft", "energy_above_hull_meV_per_atom": 12, "magnetic_order": "none"}, "notes_on_the_results": {"notes": ["With the coupling any gap is under 0.05 eV in this functional, so there are no band edges to tell of.", "HSE06 with the coupling keeps a gap, of 0.22 eV."]}, "run_times": {"this_property": ["r²SCAN single point, 2 runs (8 atoms): 4 s (32 k-points) and 20 s (128 k-points) on 4 vCPUs.", "r²SCAN single point with band energies, 3 runs (8 atoms, 100 k-points): from 19 s (bands at 3 k-points) to 35 s (bands at 66 k-points) on 4 vCPUs, summing to 77 s.", "r²SCAN+SOC single point with band energies (8 atoms, 50 k-points, with a search for the band edges): 6.1 min on 16 vCPUs (AMD EPYC).", "Together these used 1.7 vCPU-hours."]}}